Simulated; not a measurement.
{"formula": "La13Ag2", "space_group": "P-1", "property": "relaxed structure and formation energy", "method": {"name": "r²SCAN", "program": "dft", "known_error": "On alloys and other crystals with few anions or none in our tests, it missed measured formation enthalpies by 0.05 eV per atom and volumes by 1.5% on average. Its competing phases and elements may have used any of our builds. Put on one zero, their energies agreed within 0.13 meV per atom in nine of ten, but about one magnetic run in fifty ended in another state."}, "notes": ["The hull is built from a list of measured and predicted phases of these elements, in the same method. Most of those were relaxed by a learned potential and then loosely by DFT, which in a few left the potential's cell as it was.", "In our tests the cohesive energies of 22 transition metals missed by 0.4 eV per atom on average, and a compound carries its elements' errors in proportion.", "The states at the Fermi level are averaged over about 0.1 eV.", "A label such as La1 counts that element's sites, in the structure's order.", "The formation energy is relative to double hcp La and fcc Ag.", "Our list of phases has no other structure of this formula, so none was compared."], "caution": "Some of these results are doubtful; see the notes after them.", "structure": {"cell": {"a": 6.721, "b": 8.833, "c": 9.796, "alpha": 68.67, "beta": 77.95, "gamma": 81.44}, "sites": [["La", "1a", 0, 0, 0], ["La", "2i", 0.0506, 0.4244, 0.6985], ["La", "2i", 0.2122, 0.1775, 0.2348], ["La", "2i", 0.2509, 0.5989, 0.9481], ["La", "2i", 0.2749, 0.9858, 0.6432], ["La", "2i", 0.4716, 0.3638, 0.4212], ["La", "2i", 0.4756, 0.7889, 0.1579], ["Ag", "2i", 0.1229, 0.7861, 0.4485]], "relaxed_in": "r²SCAN", "before_relaxation": {"source": "a calculated one from the Alexandria database", "space_group": "P-1", "cell": {"a": 6.648, "b": 8.776, "c": 9.716, "alpha": 68.6, "beta": 78.46, "gamma": 81.62}, "sites": [["La", "1a", 0, 0, 0], ["La", "2i", 0.0518, 0.4215, 0.7016], ["La", "2i", 0.2087, 0.1782, 0.232], ["La", "2i", 0.247, 0.5967, 0.9518], ["La", "2i", 0.2823, 0.985, 0.6459], ["La", "2i", 0.4629, 0.3689, 0.4168], ["La", "2i", 0.4762, 0.7946, 0.156], ["Ag", "2i", 0.1248, 0.7875, 0.4505]]}}, "values": {"formation_energy_eV_per_atom": -0.059, "energy_above_hull_meV_per_atom": 13, "cohesive_energy_eV_per_atom": 3.85, "band_gap_eV": 0.0, "states_at_fermi_level_per_eV_per_atom": 1.2, "unenhanced_sommerfeld_coefficient_mJ_per_K2_per_mol_of_atoms": 2.84, "density_g_per_cm3": 6.36, "volume_Å3_per_atom": 35.21, "magnetic_order": "antiferromagnetic", "kind_of_order_is_decided_in_this_method": true, "net_moment_μB_per_formula_unit": 0.0, "dimensions_of_bonding": 3, "is_polar": false, "nearest_neighbours_Å": {"La–Ag": 3.16, "La–La": 3.4}, "neighbours": {"La1 and La4": "12 La at 3.58 to 4.12 Å", "La2": "2 Ag at 3.19 and 3.27 Å and 10 La at 3.58 to 4.00 Å", "La3": "2 Ag at 3.39 and 3.52 Å and 11 La at 3.57 to 4.12 Å", "La5": "2 Ag at 3.18 and 3.40 Å and 9 La at 3.50 to 3.97 Å", "La6": "1 Ag at 3.16 Å and 10 La at 3.40 to 3.92 Å", "La7": "1 Ag at 3.30 Å and 12 La at 3.70 to 4.01 Å", "Ag": "8 La at 3.16 to 3.52 Å [cube]"}, "energy_above_that_mixture_meV_per_atom": 13}, "notes_on_the_results": {"notes": ["DFT reaches this structure both by itself and after a learned potential has taken the relaxation's first steps. No distortion of lower symmetry was looked for, except any that an order of spins or orbitals brings, so the crystal may be unstable against one.", "Only some starts reach its moments, and DFT often gives such a metal moments that the real one lacks, so this one's may not be real."]}, "run_times": {"relaxation_and_ground_state": ["The learned potential PET-MAD, first guess at the structure, which DFT may not use (15 atoms): 14 s on 4 vCPUs (AMD EPYC).", "r²SCAN single point, 35 runs: from 13 s (15 atoms, 72 k-points, light settings) to 4.8 min (15 atoms, 72 k-points, spin-polarised, light settings) on 16 vCPUs (AMD EPYC), summing to 60 min.", "r²SCAN relaxation, 9 runs (15 atoms): from 74 s (80 k-points, 7 steps) to 8.1 min (180 k-points, spin-polarised, 2 steps) on 16 vCPUs (AMD EPYC), summing to 44 min.", "r²SCAN single point with band energies (15 atoms, 180 k-points, bands at 250 k-points, spin-polarised): 7.9 min on 16 vCPUs (AMD EPYC).", "Together these used 30 vCPU-hours."]}}